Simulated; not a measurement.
{"formula": "C6H16Cl4N2O4Pd", "space_group": "P-1", "property": "electric field gradients and quadrupole couplings", "method": {"name": "r²SCAN+rVV10", "program": "dft", "known_error": "In our tests on 74 crystals, 83 quadrupole couplings of various elements lay typically 10% from the measured ones, and within 25% four times in five, though small ones can be far off."}, "notes": ["The gradients are for atoms at rest. Vzz is the tensor's principal value of largest size. A coupling is the size of eQVzz/h, for the isotope's tabulated quadrupole moment Q (Stone, IAEA, INDC(NDS)-0833, 2021). A site's number counts its element's sites in the structure's order.", "Our tests had no ²H, and no ¹⁴N in a molecule. Where water or a CH₃, NH₃ or NH₄ group turns, a measured coupling is an average, and can be far smaller.", "The remaining notes are on the crystal's structure and ground state.", "In a crystal of molecules, the gap in r²SCAN+rVV10 was typically 35 to 45% narrower than by G₀W₀ in our tests."], "structure": {"cell": {"a": 6.373, "b": 7.295, "c": 8.471, "alpha": 80.38, "beta": 84.49, "gamma": 68.14}, "sites": [["N", "2i", 0.3285, 0.2616, 0.1469], ["H", "2i", 0.1017, 0.847, 0.4534], ["H", "2i", 0.0858, 0.4791, 0.2695], ["H", "2i", 0.2129, 0.2658, 0.0683], ["H", "2i", 0.3169, 0.3779, 0.5205], ["H", "2i", 0.4169, 0.3485, 0.0921], ["H", "2i", 0.4452, 0.1171, 0.1677], ["H", "2i", 0.4601, 0.4556, 0.3479], ["H", "2i", 0.4666, 0.8023, 0.5798], ["Pd", "1a", 0, 0, 0], ["C", "2i", 0.1144, 0.1853, 0.3832], ["C", "2i", 0.2176, 0.3327, 0.2988], ["C", "2i", 0.3938, 0.3414, 0.404], ["O", "2i", 0.0508, 0.7388, 0.5164], ["O", "2i", 0.1935, 0.0096, 0.3613], ["Cl", "2i", 0.1911, 0.6842, 0.9298], ["Cl", "2i", 0.2264, 0.1301, 0.8212]], "relaxed_in": "r²SCAN+rVV10", "starting_structure": "a measured one from the Crystallography Open Database"}, "values": {"sites": {"N": {"Vzz_1e21_V_per_m2": 2.03, "asymmetry": 0.25, "isotope": "14N", "quadrupole_coupling_size_MHz": 1.0, "highest_NQR_line_MHz": 0.814}, "H1": {"Vzz_1e21_V_per_m2": 2.25, "asymmetry": 0.17, "isotope": "2H", "quadrupole_coupling_size_MHz": 0.155, "highest_NQR_line_MHz": 0.123}, "H2": {"Vzz_1e21_V_per_m2": 2.56, "asymmetry": 0.06, "isotope": "2H", "quadrupole_coupling_size_MHz": 0.177, "highest_NQR_line_MHz": 0.135}, "H3": {"Vzz_1e21_V_per_m2": 2.96, "asymmetry": 0.01, "isotope": "2H", "quadrupole_coupling_size_MHz": 0.204, "highest_NQR_line_MHz": 0.154}, "H4": {"Vzz_1e21_V_per_m2": 2.8, "asymmetry": 0.05, "isotope": "2H", "quadrupole_coupling_size_MHz": 0.194, "highest_NQR_line_MHz": 0.148}, "H5": {"Vzz_1e21_V_per_m2": 3.05, "asymmetry": 0.06, "isotope": "2H", "quadrupole_coupling_size_MHz": 0.211, "highest_NQR_line_MHz": 0.161}, "H6": {"Vzz_1e21_V_per_m2": 2.67, "asymmetry": 0.05, "isotope": "2H", "quadrupole_coupling_size_MHz": 0.185, "highest_NQR_line_MHz": 0.141}, "H7": {"Vzz_1e21_V_per_m2": 2.79, "asymmetry": 0.05, "isotope": "2H", "quadrupole_coupling_size_MHz": 0.193, "highest_NQR_line_MHz": 0.147}, "H8": {"Vzz_1e21_V_per_m2": 2.76, "asymmetry": 0.05, "isotope": "2H", "quadrupole_coupling_size_MHz": 0.191, "highest_NQR_line_MHz": 0.145}, "Pd": {"Vzz_1e21_V_per_m2": null}, "C1": {"Vzz_1e21_V_per_m2": 3.96, "asymmetry": 0.71}, "C2": {"Vzz_1e21_V_per_m2": 3.56, "asymmetry": 0.38}, "C3": {"Vzz_1e21_V_per_m2": 1.57, "asymmetry": 0.22}, "O1": {"Vzz_1e21_V_per_m2": 12.3, "asymmetry": 0.15, "isotope": "17O", "quadrupole_coupling_size_MHz": 7.62, "highest_NQR_line_MHz": 2.27}, "O2": {"Vzz_1e21_V_per_m2": -12.7, "asymmetry": 0.36, "isotope": "17O", "quadrupole_coupling_size_MHz": 7.85, "highest_NQR_line_MHz": 2.3}, "Cl1": {"Vzz_1e21_V_per_m2": 17.4, "asymmetry": 0.3, "Vzz_axis": "towards a neighbouring Pd", "isotope": "35Cl", "quadrupole_coupling_size_MHz": 34.3, "highest_NQR_line_MHz": 17.4}, "Cl2": {"Vzz_1e21_V_per_m2": 17.6, "asymmetry": 0.09, "Vzz_axis": "towards a neighbouring Pd", "isotope": "35Cl", "quadrupole_coupling_size_MHz": 34.7, "highest_NQR_line_MHz": 17.4}}}, "ground_state": {"method": "r²SCAN+rVV10", "program": "dft", "energy_above_hull_meV_per_atom": 107, "magnetic_order": "none"}, "notes_on_the_results": {"notes": ["In 10²¹ V/m², Vzz comes out as −20.0 (asymmetry 0.01) at Pd. That isn't given as a value, since it's what is left of large parts that cancel, on which our codes have disagreed.", "By Löwdin's projections, Cl1's p orbital along the axis of Vzz holds 1.66 electrons, and the two across it 1.95 each on average; Cl2's p orbital along the axis of Vzz holds 1.65 electrons, and the two across it 1.94 each on average. These counts move charge from anions to cations, so they compare only between sites with like neighbours, and to about 0.03 electron. In our tests such counts followed large changes of a gradient, but not always those of about 10%.", "The remaining notes are on the crystal's structure and ground state.", "Its volume ends 6% smaller than in the measured structure from which it began. The calculation leaves out thermal and zero-point expansion."]}, "run_times": {"this_property": ["r²SCAN+rVV10 single point with electric field gradients (33 atoms, 120 k-points): 16 s on 16 vCPUs (AMD EPYC).", "r²SCAN+rVV10 single point (33 atoms, 120 k-points): 15 s on 16 vCPUs (AMD EPYC).", "Together these used 8.3 vCPU-minutes."]}}